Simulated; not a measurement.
{"formula": "Ca5Ge3O11", "space_group": "P-1", "property": "spin–orbit splittings at the band edges", "method": {"name": "r²SCAN with spin–orbit coupling", "program": "dft", "known_error": "In our tests on 11 semiconductors with no atom heavier than tellurium, r²SCAN's split-off energies were typically 5% under the measured ones (in Carrier and Wei, arXiv:cond-mat/0403409), while its gaps are usually too narrow, and its spin splittings have had only one test against measurement (Sakano et al., arXiv:1205.3005)."}, "notes": ["The bands, and so the gap, were made self-consistent with spin–orbit coupling, with no atom moved.", "The crystal has an inversion, which with time reversal keeps every level twofold, so no band's spins are split.", "The remaining notes are on the crystal's structure and ground state.", "The gap in r²SCAN is typically 20 to 30% too narrow, by our tests."], "structure": {"cell": {"a": 6.959, "b": 6.983, "c": 11.016, "alpha": 85.4, "beta": 84.54, "gamma": 77.55}, "sites": [["Ca", "2i", 0.0044, 0.0318, 0.2433], ["Ca", "2i", 0.0753, 0.4511, 0.7543], ["Ca", "2i", 0.289, 0.7013, 0.0043], ["Ca", "2i", 0.3177, 0.6741, 0.4934], ["Ca", "2i", 0.4589, 0.0941, 0.7673], ["Ge", "2i", 0.194, 0.1829, 0.4636], ["Ge", "2i", 0.2063, 0.2138, 0.0158], ["Ge", "2i", 0.4536, 0.4268, 0.2674], ["O", "2i", 0.0103, 0.6868, 0.8948], ["O", "2i", 0.025, 0.7119, 0.6053], ["O", "2i", 0.1322, 0.1525, 0.8766], ["O", "2i", 0.165, 0.1577, 0.6211], ["O", "2i", 0.2473, 0.578, 0.2114], ["O", "2i", 0.2833, 0.9664, 0.3876], ["O", "2i", 0.2934, 0.994, 0.1027], ["O", "2i", 0.3657, 0.3415, 0.4237], ["O", "2i", 0.3737, 0.3617, 0.9629], ["O", "2i", 0.3996, 0.778, 0.7956], ["O", "2i", 0.4089, 0.427, 0.6695]], "relaxed_in": "r²SCAN", "starting_structure": "a measured one from the Crystallography Open Database"}, "values": {"r²SCAN_gap_without_the_coupling_eV": 4.11, "r²SCAN_gap_with_the_coupling_eV": 4.11, "valence_top_at": "Γ", "conduction_bottom_at": "Γ", "valence_spin_splitting_meV": 0, "valence_spin_splitting_coefficient_α_eV_Å": 0, "conduction_spin_splitting_meV": 0, "conduction_spin_splitting_coefficient_α_eV_Å": 0}, "ground_state": {"method": "r²SCAN", "program": "dft", "energy_above_hull_meV_per_atom": 10, "magnetic_order": "none"}, "notes_on_the_results": {"notes": ["Without the coupling, neither edge is a threefold level that lies clear of the other bands, so no split-off energy is given."]}, "run_times": {"this_property": ["r²SCAN+SOC single point with band energies (38 atoms, 18 k-points, with a search for the band edges): 38 min on 16 vCPUs (AMD EPYC)."]}}